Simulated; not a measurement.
{"formula": "Hf2VPtN", "space_group": "P4/mmm", "property": "magnetic ground state among collinear orders", "method": {"name": "r²SCAN", "program": "dft", "known_error": "On metals of V to Ni other than oxides and halides in our tests, it told rightly whether a magnet has a net moment or is an antiferromagnet in 82 of 96, made strong magnets' net moments 14% too large on average, and gave moments to 13 of 22 that have no magnetic order. Its competing phases and elements may have used any of our builds. Put on one zero, their energies agreed within 0.13 meV per atom in nine of ten, but about one magnetic run in fifty ended in another state."}, "notes": ["The moments are spins alone, and a site's is that within a sphere whose radius is about 0.4 of its atom's shortest bond.", "The values with spin–orbit coupling rest on a further run, with no atom moved and the spins started along c. All the others leave it out.", "Plain r²SCAN's moments in the antiferromagnetic metals that we tested were about right where the measured ones are large, but 1 to 2 μB too high where those are about 2 μB or less. Plain r²SCAN also gives moments, small or large, to many metals that have no magnetic order."], "caution": "Some of these results are doubtful; see the notes after them.", "structure": {"cell": {"a": 4.391, "c": 3.937}, "sites": [["Hf", "2e", 0, 0.5, 0.5], ["V", "1a", 0, 0, 0], ["Pt", "1c", 0.5, 0.5, 0], ["N", "1b", 0, 0, 0.5]], "relaxed_in": "r²SCAN", "starting_structure": "a calculated one from the Alexandria database"}, "values": {"magnetic_order": "antiferromagnetic", "kind_of_order_is_decided_in_this_method": true, "net_moment_μB_per_formula_unit": 0.0, "site_moments_μB": {"V": [1.42, -1.42], "Pt": [0.04, -0.04]}, "with_spin_orbit": {"sizes_of_spin_moments_μB": {"V": 1.42}}, "without_it_on_the_same_k_points": {"sizes_of_spin_moments_μB": {"V": 1.42}}, "list_of_orders": [{"order": "the ground state's order (spins opposed in all of the V–V pairs at 3.91 Å and none at 4.40 Å)", "energy_meV_per_magnetic_atom": -221}, {"order": "spins opposed in all of the V–V pairs at 3.91 Å and half at 4.40 Å", "energy_meV_per_magnetic_atom": -179}, {"order": "spins opposed in all of the V–V pairs at 3.91 Å and all at 4.40 Å", "energy_meV_per_magnetic_atom": -126}, {"order": "parallel spins (0.9 μB on V)", "energy_meV_per_magnetic_atom": 0}]}, "ground_state": {"method": "r²SCAN", "program": "dft", "energy_above_hull_meV_per_atom": 53}, "notes_on_the_results": {"notes": ["By their coarse meshes of k-points, the list's energies can be several meV off.", "Spins are opposed in all of the V–V pairs at 3.94 Å and in none at 4.39 Å. The spins form alternating (001) layers, 3.9 Å apart. The pairs that N bridges at over 140° are V–N–V at 3.94 Å (180°), all opposed.", "This is the lowest state found from seven collinear starts. The list's distances and energies, per V, are from rougher runs with fewer k-points, on the structure relaxed from parallel spins. With the two compared states relaxed and with the full k-points, this state lies 222 meV per V below parallel spins. The list leaves out further states, from +6.4 up.", "The ground state's bands, in r²SCAN, touch or overlap only slightly, and that functional can close a real gap."]}}